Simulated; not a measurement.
{"formula": "BaCu2CrS4", "space_group": "I222", "property": "altermagnetism and spin splitting", "method": {"name": "r²SCAN", "program": "our DFT code", "known_error": "Its classing of a given order agreed with a second analysis for all 137 antiferromagnets in our tests, so it is as sure as the calculated order and structure."}, "notes": ["The remaining notes are on the crystal's structure and ground state.", "r²SCAN can choose the wrong magnetic order, or give one to a crystal that really has none."], "caution": "The crystal's structure or ground state is in some doubt; see the notes after the results.", "values": {"is_altermagnet": false, "largest_spin_moment_within_a_sphere_μB": 1.96}, "structure": {"cell": {"a": 6.002, "b": 7.379, "c": 8.155}, "sites": [["Ba", "2a", 0, 0, 0], ["Cu", "4j", 0, 0.5, 0.153], ["Cr", "2c", 0, 0, 0.5], ["S", "8k", 0.2066, 0.1713, 0.3378]], "relaxed_in": "r²SCAN", "starting_structure": "a calculated one from the Alexandria database"}, "ground_state": {"method": "r²SCAN", "program": "our DFT code", "energy_above_hull_meV_per_atom": 123, "magnetic_order": "antiferromagnetic"}, "repeats": [{"of": "an analysis of altermagnetism", "report": ["VASP calculated it again in r²SCAN, from its magnetic order and with no atom moved. The largest moment in an atom's sphere is 1.96 μB, where it was 1.96.", "Spin symmetry: it isn't an altermagnet, since a translation takes one spin's atoms to the other's, which makes the two spins' bands the same at every k-point. None of the orders that the ground state searched is one.", "VASP made no search of its own for magnetic orders."], "run_times": {"this_calculation": ["VASP, r²SCAN single point (16 atoms, 16 k-points, spin-polarised, light settings): 5.5 min on 4 vCPUs (AMD EPYC).", "VASP, r²SCAN single point (16 atoms, 63 k-points, spin-polarised): 9.5 min on 16 vCPUs (AMD EPYC).", "Together these used 2.9 vCPU-hours."]}}], "notes_on_the_results": {"notes": ["In the calculated order, spins are opposed in all of the Cr–Cr pairs at 6.00 Å and in half at 6.26 Å. The real crystal's pattern can be another.", "It isn't an altermagnet, since a translation takes one spin's atoms to the other's, which makes the two spins' bands the same at every k-point. None of the orders that were searched is one.", "The remaining notes are on the crystal's structure and ground state.", "Without a U, the gap in r²SCAN of a compound with moments on an open d shell can be several times too narrow."]}}